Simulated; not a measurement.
{"material": "amorphous Si₇₄N₁₇H₉ at 2.413 g/cm³", "family": "covalent amorphous films", "design": {"base": "Si", "second": "H", "second_percent": 9, "third": "N", "third_percent": 17, "fourth": null, "fourth_percent": 0, "packing": 99}, "nominal_atomic_percent": {"H": 9.0, "N": 17.0, "Si": 74.0}, "method": "Learned potentials (NEPs) cooled 6 melts of about 108 atoms (starting temperature 2800 to 3400 K) at 6.7 to 110 K/ps, at the design's density. Of several coolings of each, the amorphous one of lowest energy was annealed by the learned potential PET-MAD. The amorphous ones were 6 from NEP89. r²SCAN+rVV10 then relaxed each glass's atoms at 0 K. Springs hindered gas molecules from forming while it was hot, and where there is Si they also hinder any O from bonding to C or H. The density is an input. So fast a quench leaves far more dangling bonds than a real film has, and the composition may really crystallise or unmix. VASP then calculated the cells in r²SCAN+rVV10 at one k-point, without spin. A cell counts as relaxed if no force is over 0.15 eV/Å. A learned potential proposes how the ions follow a strain or a field, and directions in which it slides are pinned. That can leave one cell's modulus a fifth too high. The moduli are Voigt's averages, an upper bound. Neighbours are counted within 0.4 Å of the sum of their covalent radii but not across four-membered rings, and their means are over the atoms other than hydrogen. The mean bond length averages each kind of bond's median, and leaves out bonds to hydrogen. The formation energy is from the elements' crystals and molecules, whose runs had their own cutoff and k-meshes, with no correction. The electrons' responses are plain r²SCAN's. The spectrum is of independent electrons on a finer mesh, with the empty bands raised by HSE06's shift. The index is at 633 nm, from ε∞ in a finite field, with that spectrum's dispersion. A defect's absorption can pull a cell's index below √ε∞.", "check_against_measurements": {"summary": "Against measurements on deposited films, at their measured densities, this method's mean error, and its root-mean-square error in a change, were: Young's modulus 15% high and 31% (9 cases, and 4 with no value); index 31% high and 76% (10 cases, and 7 with no value); dielectric constant κ 4% low and 23% (13 cases, and 1 with no value). Over amorphous materials of all sorts, they were 1% high and 2% for 50 bond lengths, and 1% high and 13% for 53 coordination numbers. The index did no better than predicting no change. No formation energy or thermal conductivity was compared.", "properties": {"Young's modulus": {"bar": "missed, with an error in a change of 31%, against a bar of 22% and 143% for predicting no change", "least_change_taken_as_resolved": "37%"}, "dielectric constant κ": {"bar": "missed, with an error in a change of 23%, against a bar of 15% and 40% for predicting no change", "least_change_taken_as_resolved": "27%"}, "mean bond length": {"bar": "missed, with an error in a change of 2.7% among films, against a bar of 2% and 22% for predicting no change", "least_change_taken_as_resolved": "4%"}, "mean coordination number": {"bar": "missed, with an error in a change of 13% (15% among films), against a bar of 10% and 69% for predicting no change", "least_change_taken_as_resolved": "17%"}}, "failed": {"refractive index": "an error in a change of 76%, against a bar of 3.5% and 18% for predicting no change"}}, "caution": "Some of these results are doubtful; see the notes after them.", "density_g_per_cm3": {"mean": 2.413, "standard_error": 0.0, "cells": 6}, "youngs_modulus_gpa": {"mean": 123.464, "standard_error": 0.596, "cells": 6}, "mean_coordination": {"mean": 3.813, "standard_error": 0.014, "cells": 6}, "mean_bond_length_angstrom": {"mean": 2.176, "standard_error": 0.004, "cells": 6}, "formation_energy_ev_per_atom": {"mean": -0.082, "standard_error": 0.008, "cells": 6}, "pressure_gpa": {"mean": 0.198, "standard_error": 0.332, "cells": 6}, "reuss_lower_bound_on_youngs_modulus_gpa": 120.774, "neighbours": {"H": {"Si": {"number": 1.034, "median_distance_angstrom": 1.491}}, "N": {"Si": {"number": 3.009, "median_distance_angstrom": 1.755}}, "Si": {"H": {"number": 0.126, "median_distance_angstrom": 1.491}, "N": {"number": 0.692, "median_distance_angstrom": 1.755}, "Si": {"number": 3.18, "median_distance_angstrom": 2.359}}}, "notes_on_the_results": {"remarks": ["Cell 2 gave no response to a field. Its gap in r²SCAN is under 0.25 eV, which is too narrow for a finite field.", "Cell 3 gave no response to a field. Its ε∞ was very uneven or far too large, as a level in the gap can make it, and is left out.", "Cell 4 gave no response to a field. Its ε∞ was very uneven or far too large, as a level in the gap can make it, and is left out.", "Cell 1's response to a field is kept, but is doubtful. Its gap in r²SCAN is under 0.25 eV on the spectrum's finer mesh, and defect levels often inflate such a cell's ε∞, which here is 15.1.", "HSE06's highest filled and lowest empty levels at Γ, which may be a defect's, lie 0.57, 0.43, 0.57, 0.60 eV apart in the cells. It puts the six levels on each side of the gap 0.36 eV further apart, on average, than r²SCAN does."]}, "run_times": ["melt and quenches on learned NEPs in LAMMPS, and an anneal on PET-MAD-S 1.6, 6 runs (107 to 108 atoms): 4,095 to 4,247 s each on 4 vCPUs (AMD EPYC).", "r²SCAN+rVV10 relaxation in VASP, 6 runs (107 to 108 atoms): 422 to 1,215 s each on 16 vCPUs (AMD EPYC).", "r²SCAN response to a field in VASP, 3 runs (107 to 108 atoms): 2,079 to 2,727 s each on 16 vCPUs (AMD EPYC).", "r²SCAN+rVV10 force constants in VASP, 3 runs (107 to 108 atoms): 641 to 907 s each on 16 vCPUs (AMD EPYC).", "r²SCAN+rVV10 elastic constants in VASP, 6 runs (107 to 108 atoms): 747 to 1,265 s each on 16 vCPUs (AMD EPYC, Intel Xeon).", "HSE06 levels in VASP, 4 runs (107 to 108 atoms): 103 to 135 s each on 16 vCPUs (AMD EPYC).", "r²SCAN optical spectrum in VASP, 4 runs (107 to 108 atoms): 619 to 720 s each on 16 vCPUs (AMD EPYC).", "r²SCAN response to a field in VASP, with no result: 84 s on 16 vCPUs (AMD EPYC)."]}